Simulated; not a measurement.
{"formula": "BaCrN3", "space_group": "P2_1/m", "property": "surface energy and work function", "of": {"face": "(0 0 1)", "termination": "N, with N at 0.33 Å and Ba at 0.61 Å beneath it as cut"}, "method": {"name": "r²SCAN on a slab", "program": "dft", "known_error": "In our r²SCAN tests on four faces of Fe and Ni, work functions were 0.25 to 1.0 eV too low, and Fe's mean surface energy matched measurement; other magnets' are untested."}, "notes": ["The slab was started in the crystal's magnetic order, and no other was tried at the face.", "The surface stress is rough: in our test on one face of a metal, it went from 0.8 to 1.9 N/m with the mesh and the thickness.", "The moments are sizes, for each element's outermost atoms, however deep those lie. Each is within a sphere whose radius is about 0.4 of its atom's shortest bond, so a change in that bond at the face changes the value by that alone.", "The cut breaks 25.1 Ba–N (2.79 to 3.22 Å) bonds per nm², for the two new faces together.", "The slab is bare and stoichiometric. A learned potential (PET-OMat) chose its cut and starting positions, from which r²SCAN relaxed it. A reconstruction may have been missed, and no other thickness was tried.", "The remaining notes are on the crystal's structure and ground state.", "r²SCAN can give a metal moments that are too large, or that the real one lacks, and can choose the wrong order."], "caution": "The crystal's structure or ground state is in some doubt; see the notes after the results.", "structure": {"cell": {"a": 4.163, "b": 5.745, "c": 6.444, "beta": 103.3}, "sites": [["Ba", "2e", 0.3882, 0.25, 0.7278], ["Cr", "2e", 0.0819, 0.25, 0.1687], ["N", "2a", 0, 0, 0], ["N", "2e", 0.4941, 0.25, 0.3164], ["N", "2e", 0.8114, 0.25, 0.3687]], "relaxed_in": "r²SCAN", "starting_structure": "a calculated one from the Alexandria database", "slab": {"atoms": 20, "thickness_A": 12.5, "surface_cell": {"a": 4.16, "b": 5.75, "gamma": 90.0}}}, "values": {"surface_energy_J_per_m2": 0.67, "work_function_eV": 2.64, "tensile_surface_stress_averaged_over_directions_N_per_m": 0.6, "outer_atoms_move_out_from_slab_middle_A": {"N": 0.0}, "moment_within_spheres_of_topmost_atoms_μB": {"Cr": 0.97}, "their_moment_within_spheres_in_the_crystal_μB": {"Cr": 1.13}}, "ground_state": {"method": "r²SCAN", "program": "dft", "energy_above_hull_meV_per_atom": 50, "magnetic_order": "ferromagnetic"}, "notes_on_the_results": {"notes": ["The remaining notes are on the crystal's structure and ground state.", "The ground state's bands, in r²SCAN, touch or overlap only slightly, and that functional can close a real gap."]}, "run_times": {"this_property": ["The learned potential PET-OMat, first guess at the structure, which DFT may not use (10 atoms): 8 s on 4 vCPUs (Intel Xeon).", "The learned potential PET-OMat, screening and relaxations of candidate slabs, 3 runs (at most 96 atoms): from 47 s (1 face) to 5.8 min (12 faces) on 16 vCPUs (AMD EPYC), summing to 8.2 min.", "r²SCAN relaxation in a fixed cell, 5 runs (spin-polarised, cell with vacuum): from 33 s (20 atoms, 63 k-points, 6 steps) to 2.4 min (30 atoms, 42 k-points, 14 steps) on 16 vCPUs (AMD EPYC), summing to 8.2 min.", "r²SCAN single point, 6 runs (spin-polarised): from 26 s (20 atoms, 130 k-points, cell with vacuum) to 1.7 min (30 atoms, 90 k-points, cell with vacuum) on 16 vCPUs, summing to 5.4 min.", "Together these used 5.8 vCPU-hours.", "These runs were for 3 cuts of its faces together."]}}